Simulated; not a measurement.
{"material": "amorphous SiO₂/largely crystalline HfO₂ with an oxide layer of 50% Dy and 50% Ra", "family": "dipole layers between amorphous silica and largely crystalline hafnia", "design": {"dopant": "Dy", "codopant": "Ra", "share": 50}, "added_cations_1e14_per_cm2": {"Dy": 3.63, "Ra": 3.63}, "method": "Learned potentials made this structure. NEP89 quenched the two films, and PET-MAD relaxed them, and then, with every mass set to 25 u, melted the middle of the stack at 5000 K, held it at 3200 K for 4.5 ps, cooled it to 1400 K in 9 ps and then to 100 K, and relaxed it. r²SCAN in our DFT code at 500 eV (PAW, Γ point, dipole correction) then relaxed it for up to 12 steps, towards 0.12 eV/Å. Atoms tagged 0 stayed where the potentials put them, and those tagged 2 moved as one body. The undoped stacks' and crystalline oxides' values were calculated beforehand in our DFT code, with the same PAW files. A threshold shift is the vacuum step of a blank, which is the same stack with a layer of HfO₂, less this stack's. The learned potential is poor for open 4f shells, so it melted Y in place of Dy, and only the DFT relaxation tells the two apart. There Dy is trivalent, with its 4f electrons held in the core, so their levels are left out of the gap.", "check_against_measurements": "This method missed its check: for six elements, differences between mean shifts were 0.32 V off, where 0.25 was allowed and predicting no change gives 0.44. That supports a large change's direction, and not its size. The other quantities are unchecked. Measured with Dy alone, in other stacks: about −0.25 V from a 1 nm cap, of which an unknown share reached the interface (Van Elshocht et al., Journal of Vacuum Science and Technology B 27, 209, 2009). No measured shift was compared for Ra.", "limits": "There is no silicon channel, gate metal or fixed charge, and the layer was put at the interface by hand. The potentials have no explicit long-range electrostatics. PET-MAD's energies favour large dipoles more than r²SCAN's do, so it probably exaggerates differences between layers. The slab's free faces can set its gap. The melt's height is fixed by an assumed volume for each oxide, which the added thickness mostly repeats.", "note": "This is one small glass. Its step scatters from glass to glass by 0.6 to 1.2 V, depending on the layer, so only the mean of many is a prediction. A state's shares are as our DFT code divides it among the atoms, and another division would give other shares.", "caution": "Some of these results are doubtful; see the notes after them.", "zero_of_the_shifts": "The blank only adds HfO₂ to HfO₂, which should shift nothing, yet its vacuum step lies 0.26 ± 0.05 V from that of the stack with no layer, for an unknown cause. So the zero of these shifts is unsure by about that much, and those from the blank were mostly more negative than the measured ones.", "threshold_shift_of_all_cells_V": {"mean": -0.805, "standard_error": 0.084, "cells": 126, "mean_from_the_stack_with_no_layer": -0.534}, "r2SCAN": {"vacuum_step_hafnia_less_silica_eV": -0.588, "slab_gap_eV": 4.326, "highest_filled_state_shares": {"Si": 0.05, "O": 0.91, "Hf": 0.0, "Ra": 0.05, "Dy": 0.0}, "lowest_empty_state_shares": {"Si": 0.15, "O": 0.67, "Hf": 0.04, "Ra": 0.07, "Dy": 0.08}, "threshold_shift_V": -0.885, "largest_force_left_eV_per_angstrom": 0.113, "dopants": {"Dy": {"effective_coordination_number": 4.9, "oxygen_bond_angstrom": 2.252, "share_of_its_oxygens_on_Si": 0.61, "share_of_its_oxygens_on_Hf": 0.5}, "Ra": {"effective_coordination_number": 6.12, "oxygen_bond_angstrom": 2.802, "share_of_its_oxygens_on_Si": 0.43, "share_of_its_oxygens_on_Hf": 0.64}}, "Si_O_Si_bridges": 42, "oxygens_on_one_Si": 12, "O_O_bonds": 0}, "structure_from_the_learned_potentials": {"cell_angstrom": [10.5, 10.5, 30.0], "elements": "Si Si O O O O O Si O O Si O O O Si O O O Si O O Si Si O O O O Si O O O O Si O Si O Si O Si O O O O O Si O Si Si Si O O Si Si O O O O O O Si O O O O O Si O Si Si O Si O O O O Hf O Hf Hf Hf O O O O O O Hf Hf Hf O O O Hf Hf Hf O O O O O Hf O O O O Hf Hf O O Hf O Hf O O O Hf Hf O O O Hf Hf O O Hf O Hf Hf O Hf O Hf O O O O O O O O O O O O Ra Dy O O Dy O O O O Ra Ra Dy O Ra O O O Dy", "tags": "000111010100000011001001000110110001111011011111100000000101101100010110222122122112112112122112112122221111222212121212121111222122111111112222111111111111111111", "positions_angstrom": [[7.484, 8.54, 6.389], [7.099, 0.85, 6.378], [1.597, 6.34, 6.047], [6.238, 1.652, 12.125], [3.406, 4.151, 15.107], [8.402, 0.298, 11.709], [4.735, 9.194, 9.056], [5.368, 9.206, 13.654], [6.748, 2.186, 5.511], [0.504, 10.224, 11.884], [2.865, 2.581, 6.514], [6.34, 3.605, 7.622], [8.898, 7.745, 6.436], [1.711, 3.65, 6.077], [1.023, 4.974, 6.688], [5.766, 0.5, 7.278], [1.446, 6.796, 15.849], [7.738, 3.839, 14.239], [5.43, 6.338, 6.153], [4.28, 2.982, 5.874], [8.074, 2.595, 10.554], [6.027, 9.98, 8.528], [9.657, 0.68, 8.208], [9.549, 4.631, 9.601], [5.428, 6.012, 7.768], [2.886, 7.628, 8.004], [1.308, 4.886, 8.29], [2.723, 3.063, 14.085], [1.017, 5.615, 10.844], [9.919, 5.189, 6.497], [6.685, 0.347, 9.759], [0.05, 3.191, 11.405], [6.574, 5.019, 8.405], [10.076, 2.051, 9.002], [5.82, 3.424, 6.081], [1.717, 1.141, 10.098], [7.327, 1.206, 10.963], [1.911, 4.086, 13.018], [1.405, 4.115, 11.476], [6.456, 7.503, 5.723], [4.164, 1.544, 10.566], [9.26, 3.471, 19.145], [7.07, 8.876, 7.937], [4.3, 8.527, 14.684], [9.555, 3.079, 10.107], [6.434, 4.95, 9.976], [7.402, 4.99, 15.365], [4.621, 1.29, 12.113], [9.564, 10.105, 12.609], [3.097, 2.569, 8.114], [2.08, 8.963, 5.918], [1.762, 10.338, 6.748], [2.645, 7.499, 6.399], [8.332, 1.097, 7.398], [2.472, 10.2, 8.192], [7.482, 9.965, 5.578], [10.321, 6.966, 8.447], [1.821, 9.502, 17.051], [4.007, 6.961, 5.71], [0.344, 5.637, 9.338], [4.556, 10.247, 12.645], [2.395, 1.121, 5.993], [10.108, 10.103, 9.418], [2.548, 3.55, 10.499], [0.201, 0.15, 7.078], [9.241, 6.435, 7.326], [7.943, 5.784, 8.018], [1.0, 10.206, 10.338], [3.154, 8.936, 8.926], [2.15, 8.994, 10.237], [2.892, 2.177, 9.708], [5.884, 4.93, 5.425], [5.626, 4.179, 22.558], [5.628, 7.679, 22.552], [8.153, 0.686, 22.753], [0.317, 7.589, 20.416], [8.15, 7.684, 22.75], [4.369, 0.679, 24.136], [7.748, 2.629, 17.836], [9.619, 4.181, 24.148], [2.899, 7.676, 22.743], [3.784, 5.874, 17.285], [10.048, 8.816, 19.073], [0.378, 0.692, 22.554], [1.58, 4.286, 18.826], [4.458, 5.951, 20.677], [4.37, 4.177, 24.141], [4.748, 4.006, 17.021], [5.727, 0.828, 20.392], [5.659, 2.431, 24.516], [9.705, 9.118, 16.05], [0.375, 4.179, 22.565], [9.619, 7.682, 24.136], [8.114, 5.717, 18.804], [0.291, 4.274, 20.374], [3.22, 2.425, 24.57], [9.039, 1.762, 16.466], [1.637, 7.445, 18.805], [0.411, 9.434, 24.499], [8.136, 4.541, 16.782], [1.787, 9.43, 23.031], [0.377, 7.678, 22.554], [2.903, 0.682, 22.745], [3.22, 9.427, 24.557], [4.072, 0.298, 19.208], [2.473, 9.531, 19.051], [5.533, 4.134, 20.495], [9.553, 5.98, 20.302], [8.469, 5.937, 24.569], [9.622, 0.683, 24.139], [5.63, 0.689, 22.556], [1.783, 2.429, 23.044], [6.916, 7.242, 18.703], [5.659, 9.43, 24.503], [6.94, 5.779, 20.835], [7.035, 5.932, 23.041], [3.091, 6.02, 19.235], [8.151, 4.182, 22.762], [6.865, 2.482, 20.963], [3.221, 5.932, 24.567], [5.777, 7.57, 20.315], [7.038, 9.434, 23.04], [1.524, 0.899, 18.778], [5.808, 5.237, 15.63], [2.809, 2.399, 19.281], [1.425, 2.621, 20.865], [4.368, 7.676, 24.131], [1.783, 5.926, 23.044], [8.472, 9.433, 24.568], [0.352, 7.915, 17.156], [0.41, 5.934, 24.515], [7.035, 2.433, 23.046], [4.055, 8.058, 19.292], [6.241, 2.469, 16.371], [4.336, 2.365, 20.649], [3.473, 2.482, 17.292], [9.665, 6.4, 17.671], [6.441, 10.176, 14.57], [1.593, 9.27, 20.854], [6.512, 4.169, 18.613], [8.471, 2.432, 24.575], [5.659, 5.931, 24.508], [0.411, 2.429, 24.518], [2.9, 4.178, 22.758], [7.625, 5.979, 11.853], [7.626, 1.734, 14.639], [1.613, 5.91, 20.874], [8.102, 6.345, 14.823], [3.527, 6.532, 15.308], [9.48, 0.468, 14.014], [3.859, 2.228, 13.206], [4.073, 4.16, 19.02], [6.537, 9.451, 20.85], [9.734, 0.679, 20.149], [0.434, 4.401, 16.37], [0.323, 0.509, 15.875], [1.718, 2.038, 14.848], [4.472, 0.245, 16.487], [9.204, 8.57, 12.895], [6.332, 8.081, 13.048], [6.963, 1.066, 18.775], [8.092, 8.452, 14.682]]}, "structure_after_r2SCAN": {"cell_angstrom": [10.5, 10.5, 30.0], "elements": "Si Si O O O O O Si O O Si O O O Si O O O Si O O Si Si O O O O Si O O O O Si O Si O Si O Si O O O O O Si O Si Si Si O O Si Si O O O O O O Si O O O O O Si O Si Si O Si O O O O Hf O Hf Hf Hf O O O O O O Hf Hf Hf O O O Hf Hf Hf O O O O O Hf O O O O Hf Hf O O Hf O Hf O O O Hf Hf O O O Hf Hf O O Hf O Hf Hf O Hf O Hf O O O O O O O O O O O O Ra Dy O O Dy O O O O Ra Ra Dy O Ra O O O Dy", "tags": "000111010100000011001001000110110001111011011111100000000101101100010110222122122112112112122112112122221111222212121212121111222122111111112222111111111111111111", "positions_angstrom": [[7.484, 8.54, 6.389], [7.099, 0.85, 6.378], [1.597, 6.34, 6.047], [6.194, 1.678, 12.067], [3.309, 4.125, 14.941], [8.416, 0.407, 11.671], [4.735, 9.194, 9.056], [5.318, 9.205, 13.428], [6.748, 2.186, 5.511], [0.508, 10.225, 11.856], [2.865, 2.581, 6.514], [6.34, 3.605, 7.622], [8.898, 7.745, 6.436], [1.711, 3.65, 6.077], [1.023, 4.974, 6.688], [5.766, 0.5, 7.278], [1.316, 6.728, 15.43], [7.667, 3.838, 13.918], [5.43, 6.338, 6.153], [4.28, 2.982, 5.874], [8.001, 2.623, 10.436], [6.027, 9.98, 8.528], [9.657, 0.68, 8.208], [9.534, 4.633, 9.543], [5.428, 6.012, 7.768], [2.886, 7.628, 8.004], [1.308, 4.886, 8.29], [2.624, 3.021, 13.966], [0.97, 5.634, 10.831], [9.919, 5.189, 6.497], [6.684, 0.324, 9.748], [-0.029, 3.198, 11.374], [6.574, 5.019, 8.405], [10.076, 2.051, 9.002], [5.82, 3.424, 6.081], [1.716, 1.134, 10.085], [7.297, 1.246, 10.921], [1.817, 4.105, 12.961], [1.328, 4.115, 11.434], [6.456, 7.503, 5.723], [4.183, 1.598, 10.457], [8.989, 3.533, 18.803], [7.07, 8.876, 7.937], [4.27, 8.512, 14.458], [9.496, 3.093, 10.07], [6.418, 4.928, 9.957], [7.252, 4.984, 15.009], [4.579, 1.307, 12.01], [9.561, 10.168, 12.577], [3.097, 2.569, 8.114], [2.08, 8.963, 5.918], [1.762, 10.338, 6.748], [2.645, 7.499, 6.399], [8.332, 1.097, 7.398], [2.472, 10.2, 8.192], [7.482, 9.965, 5.578], [10.321, 6.966, 8.447], [1.742, 9.407, 16.646], [4.007, 6.961, 5.71], [0.329, 5.631, 9.325], [4.502, 10.244, 12.421], [2.395, 1.121, 5.993], [10.106, 10.092, 9.402], [2.477, 3.559, 10.464], [0.201, 0.15, 7.078], [9.241, 6.435, 7.326], [7.943, 5.784, 8.018], [1.001, 10.201, 10.327], [3.154, 8.936, 8.926], [2.144, 8.982, 10.224], [2.866, 2.192, 9.69], [5.884, 4.93, 5.425], [5.382, 4.182, 22.132], [5.385, 7.683, 22.125], [7.91, 0.689, 22.326], [0.105, 7.59, 19.999], [7.907, 7.687, 22.323], [4.126, 0.682, 23.709], [7.522, 2.633, 17.519], [9.376, 4.185, 23.721], [2.656, 7.679, 22.316], [3.726, 5.928, 16.938], [9.938, 8.858, 18.657], [0.135, 0.695, 22.128], [1.329, 4.305, 18.345], [4.244, 5.974, 20.229], [4.127, 4.18, 23.714], [4.603, 3.976, 16.655], [5.455, 0.846, 20.011], [5.416, 2.434, 24.089], [9.596, 9.174, 15.788], [0.132, 4.183, 22.138], [9.376, 7.686, 23.71], [7.914, 5.732, 18.385], [0.09, 4.273, 19.912], [2.976, 2.428, 24.144], [8.891, 1.797, 16.275], [1.429, 7.427, 18.406], [0.168, 9.437, 24.072], [7.926, 4.541, 16.455], [1.544, 9.433, 22.605], [0.134, 7.681, 22.127], [2.66, 0.686, 22.318], [2.977, 9.43, 24.13], [3.694, 0.354, 18.969], [2.184, 9.534, 18.651], [5.285, 4.149, 20.074], [9.348, 6.004, 19.858], [8.226, 5.94, 24.142], [9.379, 0.686, 23.712], [5.387, 0.693, 22.13], [1.54, 2.433, 22.618], [6.702, 7.272, 18.267], [5.415, 9.434, 24.076], [6.715, 5.802, 20.416], [6.792, 5.935, 22.614], [2.878, 6.018, 18.792], [7.907, 4.186, 22.335], [6.64, 2.479, 20.524], [2.977, 5.935, 24.14], [5.555, 7.591, 19.877], [6.794, 9.437, 22.613], [1.2, 0.934, 18.162], [5.663, 5.232, 15.232], [2.604, 2.351, 18.838], [1.19, 2.604, 20.41], [4.125, 7.68, 23.704], [1.54, 5.93, 22.617], [8.229, 9.436, 24.141], [0.238, 7.85, 16.715], [0.166, 5.937, 24.088], [6.792, 2.436, 22.62], [3.835, 8.124, 18.889], [6.131, 2.487, 15.986], [4.103, 2.408, 20.275], [3.486, 2.339, 16.967], [9.442, 6.438, 17.236], [6.386, 10.176, 14.336], [1.347, 9.293, 20.467], [6.254, 4.191, 18.218], [8.228, 2.435, 24.148], [5.416, 5.934, 24.081], [0.168, 2.432, 24.091], [2.656, 4.182, 22.332], [7.712, 6.152, 11.7], [7.574, 1.732, 14.367], [1.401, 5.908, 20.458], [7.995, 6.334, 14.504], [3.415, 6.514, 14.956], [9.505, 0.564, 13.927], [3.754, 2.213, 13.07], [3.788, 4.139, 18.632], [6.308, 9.463, 20.432], [9.456, 0.691, 19.772], [0.103, 4.364, 15.851], [0.319, 0.556, 15.891], [1.583, 2.05, 14.701], [4.637, 0.065, 16.408], [9.149, 8.636, 12.791], [6.288, 8.128, 12.774], [6.595, 1.029, 18.329], [7.969, 8.45, 14.53]]}, "notes_on_the_results": {"known_limit": "Where our DFT code holds a lanthanide's 4f shell in the core, it uses pslibrary's PAW files with an added f projector. That projector was set by agreement with VASP, so a repeat in VASP isn't wholly independent. "}, "run_times": ["melt and quench of 2 cells with the learned potential PET-MAD, 64 runs (162 atoms): 3,016 to 5,166 s each on 4 vCPUs (AMD EPYC, Intel Xeon).", "r²SCAN relaxation in our DFT code, 126 runs (162 atoms): 286 to 3,027 s each on 16 vCPUs (AMD EPYC, Intel Xeon).", "HSE06 single point in our DFT code, 4 runs (162 atoms): 567 to 840 s each on 16 vCPUs (AMD EPYC)."]}